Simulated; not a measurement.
{"formula": "Sr4Ca4Mn7TiO24", "space_group": "Cm", "property": "electric field gradients and quadrupole couplings", "method": {"name": "r²SCAN+U (U = 1.7 eV on Mn and 1.4 eV on Ti)", "program": "dft", "known_error": "In our tests on 74 crystals, none a known magnet or with a U, 83 quadrupole couplings lay typically 10% from the measured ones, but small ones can be far off, and in four salts with nearly degenerate d orbitals Fe's Mössbauer splittings were mostly 1.6 to 3 times too large."}, "notes": ["The gradients are for atoms at rest. Vzz is the tensor's principal value of largest size. A coupling is the size of eQVzz/h, for the isotope's tabulated quadrupole moment Q (Stone, IAEA, INDC(NDS)-0833, 2021). A site's number counts its element's sites in the structure's order.", "The gradients are those of the magnetic state, whose order, uneven filling of the orbitals or slight distortion can give a site a gradient or an asymmetry that the structure's symmetry forbids. Where it makes a site's atoms differ, the largest is given. An NQR line leaves out the hyperfine field of that order, which would split it.", "The remaining notes are on the crystal's structure and ground state.", "In our tests on oxides, the gap in r²SCAN with a U missed measured ones by 0.5 eV on average, and was about as often too wide as too narrow.", "r²SCAN+U can choose the wrong magnetic order, or give one to a crystal that really has none."], "caution": "Some of these results are doubtful; see the notes after them.", "structure": {"cell": {"a": 10.749, "b": 10.666, "c": 7.522, "beta": 90.02}, "sites": [["Sr", "2a", 0, 0, 0], ["Sr", "2a", 0.5016, 0, 0.4972], ["Sr", "4b", 0.2523, 0.2518, 0], ["Ca", "2a", 0.0018, 0, 0.4973], ["Ca", "2a", 0.4974, 0, 0.9998], ["Ca", "4b", 0.249, 0.2534, 0.4977], ["Mn", "2a", 0.2514, 0, 0.2506], ["Mn", "2a", 0.7512, 0, 0.251], ["Mn", "2a", 0.7513, 0, 0.7467], ["Mn", "4b", 0.0008, 0.25, 0.2509], ["Mn", "4b", 0.5008, 0.25, 0.7466], ["Ti", "2a", 0.2512, 0, 0.7459], ["O", "2a", 0.2734, 0, 0.4945], ["O", "2a", 0.2294, 0, 0.0032], ["O", "2a", 0.7205, 0, -0.0009], ["O", "2a", 0.781, 0, 0.4987], ["O", "4b", 0.0238, 0.2513, -0.0005], ["O", "4b", 0.1265, 0.1253, 0.2842], ["O", "4b", 0.1242, 0.1271, 0.7182], ["O", "4b", 0.1298, 0.372, 0.7173], ["O", "4b", 0.13, 0.3719, 0.2798], ["O", "4b", 0.38, 0.1222, 0.2208], ["O", "4b", 0.3765, 0.3754, 0.7718], ["O", "4b", 0.3767, 0.3754, 0.2267], ["O", "4b", 0.3812, 0.1245, 0.7728], ["O", "4b", 0.4692, 0.251, 0.4983]], "relaxed_in": "r²SCAN+U (U = 1.7 eV on Mn and 1.4 eV on Ti)", "starting_structure": "a calculated one from the Alexandria database"}, "values": {"sites": {"Sr1": {"Vzz_1e21_V_per_m2": -1.5, "asymmetry": 0.8, "isotope": "87Sr", "quadrupole_coupling_size_MHz": 11.1, "highest_NQR_line_MHz": 1.75}, "Sr2": {"Vzz_1e21_V_per_m2": -2.08, "asymmetry": 0.49, "isotope": "87Sr", "quadrupole_coupling_size_MHz": 15.3, "highest_NQR_line_MHz": 2.51}, "Sr3": {"Vzz_1e21_V_per_m2": -2.7, "asymmetry": 0.59, "isotope": "87Sr", "quadrupole_coupling_size_MHz": 19.9, "highest_NQR_line_MHz": 3.22}, "Ca1": {"Vzz_1e21_V_per_m2": -1.52, "asymmetry": 0.42, "isotope": "43Ca", "quadrupole_coupling_size_MHz": 1.5, "highest_NQR_line_MHz": 0.316}, "Ca2": {"Vzz_1e21_V_per_m2": -1.16, "asymmetry": 0.73, "isotope": "43Ca", "quadrupole_coupling_size_MHz": 1.15, "highest_NQR_line_MHz": 0.232}, "Ca3": {"Vzz_1e21_V_per_m2": -1.5, "asymmetry": 0.22, "isotope": "43Ca", "quadrupole_coupling_size_MHz": 1.48, "highest_NQR_line_MHz": 0.315}, "Mn1": {"Vzz_1e21_V_per_m2": -4.17, "asymmetry": 0.14, "Vzz_axis": "towards a neighbouring O", "isotope": "55Mn", "quadrupole_coupling_size_MHz": 33.3, "highest_NQR_line_MHz": 9.94}, "Mn2": {"Vzz_1e21_V_per_m2": 0.24, "asymmetry": 0.31, "Vzz_axis": "at 83° to its shortest bond (to O)", "isotope": "55Mn", "quadrupole_coupling_size_MHz": 1.94, "highest_NQR_line_MHz": 0.572}, "Mn3": {"Vzz_1e21_V_per_m2": 0.3, "asymmetry": 0.86, "Vzz_axis": "along c", "isotope": "55Mn", "quadrupole_coupling_size_MHz": 2.4, "highest_NQR_line_MHz": 0.649}, "Mn4": {"Vzz_1e21_V_per_m2": 0.71, "asymmetry": 0.65, "Vzz_axis": "towards a neighbouring O", "isotope": "55Mn", "quadrupole_coupling_size_MHz": 5.69, "highest_NQR_line_MHz": 1.6}, "Mn5": {"Vzz_1e21_V_per_m2": -3.6, "asymmetry": 0.13, "Vzz_axis": "towards a neighbouring O", "isotope": "55Mn", "quadrupole_coupling_size_MHz": 28.7, "highest_NQR_line_MHz": 8.59}, "Ti": {"Vzz_1e21_V_per_m2": 0.85, "asymmetry": 0.76, "isotope": "49Ti", "quadrupole_coupling_size_MHz": 5.09, "highest_NQR_line_MHz": 1.02}, "O1": {"Vzz_1e21_V_per_m2": 6.89, "asymmetry": 0.29, "isotope": "17O", "quadrupole_coupling_size_MHz": 4.26, "highest_NQR_line_MHz": 1.26}, "O2": {"Vzz_1e21_V_per_m2": 7.03, "asymmetry": 0.13, "isotope": "17O", "quadrupole_coupling_size_MHz": 4.35, "highest_NQR_line_MHz": 1.3}, "O3": {"Vzz_1e21_V_per_m2": 11.4, "asymmetry": 0.16, "isotope": "17O", "quadrupole_coupling_size_MHz": 7.08, "highest_NQR_line_MHz": 2.11}, "O4": {"Vzz_1e21_V_per_m2": 11.6, "asymmetry": 0.05, "isotope": "17O", "quadrupole_coupling_size_MHz": 7.19, "highest_NQR_line_MHz": 2.16}, "O5": {"Vzz_1e21_V_per_m2": 11.8, "asymmetry": 0.09, "isotope": "17O", "quadrupole_coupling_size_MHz": 7.31, "highest_NQR_line_MHz": 2.19}, "O6": {"Vzz_1e21_V_per_m2": 11.6, "asymmetry": 0.07, "isotope": "17O", "quadrupole_coupling_size_MHz": 7.2, "highest_NQR_line_MHz": 2.16}, "O7": {"Vzz_1e21_V_per_m2": 6.73, "asymmetry": 0.02, "isotope": "17O", "quadrupole_coupling_size_MHz": 4.17, "highest_NQR_line_MHz": 1.25}, "O8": {"Vzz_1e21_V_per_m2": 11.9, "asymmetry": 0.15, "isotope": "17O", "quadrupole_coupling_size_MHz": 7.35, "highest_NQR_line_MHz": 2.19}, "O9": {"Vzz_1e21_V_per_m2": 11.9, "asymmetry": 0.13, "isotope": "17O", "quadrupole_coupling_size_MHz": 7.37, "highest_NQR_line_MHz": 2.2}, "O10": {"Vzz_1e21_V_per_m2": 12.0, "asymmetry": 0.11, "isotope": "17O", "quadrupole_coupling_size_MHz": 7.4, "highest_NQR_line_MHz": 2.21}, "O11": {"Vzz_1e21_V_per_m2": 12.2, "asymmetry": 0.06, "isotope": "17O", "quadrupole_coupling_size_MHz": 7.53, "highest_NQR_line_MHz": 2.26}, "O12": {"Vzz_1e21_V_per_m2": 12.2, "asymmetry": 0.03, "isotope": "17O", "quadrupole_coupling_size_MHz": 7.56, "highest_NQR_line_MHz": 2.27}, "O13": {"Vzz_1e21_V_per_m2": 7.1, "asymmetry": 0.13, "isotope": "17O", "quadrupole_coupling_size_MHz": 4.39, "highest_NQR_line_MHz": 1.31}, "O14": {"Vzz_1e21_V_per_m2": 11.5, "asymmetry": 0.11, "isotope": "17O", "quadrupole_coupling_size_MHz": 7.11, "highest_NQR_line_MHz": 2.13}}}, "ground_state": {"method": "r²SCAN+U", "program": "dft", "energy_above_hull_meV_per_atom": 38, "magnetic_order": "ferrimagnetic", "kind_of_order_is_decided_in_this_method": false}, "notes_on_the_results": {"notes": ["By Löwdin's projections, Mn1's d orbitals hold 4.98 electrons, and dxy + dx²−y² − (dxz + dyz)/2 − dz² is −0.03, with z along the axis of Vzz; Mn4's d orbitals hold 4.98 electrons, and dxy + dx²−y² − (dxz + dyz)/2 − dz² is +0.01, with z along the axis of Vzz; Mn5's d orbitals hold 4.98 electrons, and dxy + dx²−y² − (dxz + dyz)/2 − dz² is −0.03, with z along the axis of Vzz. These counts move charge from anions to cations, so they compare only between sites with like neighbours, and to about 0.03 electron. A positive imbalance makes Vzz more positive, but uneven p orbitals, which aren't counted, often outweigh it.", "Where the asymmetry is near 1, Vzz's sign and axis say little.", "The remaining notes are on the crystal's structure and ground state.", "The crystal's relaxation moved far from the starting structure.", "The magnetic order is undecided, since the lowest states are too close to rank with confidence.", "In rougher runs, whose k-points may differ, another magnetic order lies only 1.3 meV per Mn above the one that is given, and has a gap in r²SCAN+U that is about 0.3 eV narrower."]}, "run_times": {"this_property": ["r²SCAN+U single point with electric field gradients (40 atoms, 96 k-points, spin-polarised): 2.0 min on 16 vCPUs (AMD EPYC).", "r²SCAN+U single point (40 atoms, 96 k-points, spin-polarised): 5.0 min on 16 vCPUs (Intel Xeon).", "Together these used 1.9 vCPU-hours."]}}